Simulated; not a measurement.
{"formula": "Au8GaAl2", "space_group": "C2/m", "property": "plasma frequency and Fermi velocity", "method": {"name": "r²SCAN", "program": "The DFT code and BoltzTraP2 26.3.1", "known_error": "In our tests on 28 metals, its plasma frequencies missed the measured ones by 13% in the median and were mostly too high, most of all in the magnets Fe and FeSn, at 1.7 and 2.6 times the measured."}, "notes": ["BoltzTraP2 interpolated the bands from 844 irreducible k-points. The sums over the Fermi surface are at 300 K, without spin–orbit coupling. The plasma frequency is Drude's, unscreened. All electrons are taken to have one mean free path λ, which isn't calculated. Correlations that make electrons heavier are left out."], "values": {"plasma_frequency_eV": 5.61, "rms_fermi_velocity_1e5_m_per_s": 9.99, "resistivity_times_mean_free_path_1e-16_ohm_m2": 16.3, "lowest_plasma_frequency_eV": 4.96, "highest_plasma_frequency_eV": 5.96, "resistivity_times_mean_free_path_along_best_axis_1e-16_ohm_m2": 14.5, "resistivity_times_mean_free_path_along_worst_axis_1e-16_ohm_m2": 20.7}, "structure": {"cell": {"a": 7.443, "b": 13.567, "c": 4.61, "beta": 125.31}, "sites": [["Au", "4g", 0, 0.1201, 0], ["Au", "4i", 0.3595, 0, 0.1259], ["Au", "8j", 0.24, 0.3162, 0.2505], ["Ga", "2c", 0, 0, 0.5], ["Al", "4h", 0, 0.3415, 0.5]], "relaxed_in": "r²SCAN", "starting_structure": "a calculated one from the Alexandria database"}, "ground_state": {"method": "r²SCAN", "program": "dft", "energy_above_hull_meV_per_atom": 23, "magnetic_order": "none"}, "notes_on_the_results": {"notes": ["The plasma frequency is 5.96 eV at 20° from [101], 5.87 at 11° from [10−1] and 4.96 along b, with a root mean square of 5.61. On their own k-mesh, these sums have 0.21 states per eV and atom at the Fermi level.", "The resistivity times λ is 14.5 × 10⁻¹⁶ Ω m² at 13° from c, 15.0 at 13° from the normal to the bc plane and 20.7 along b, with a harmonic mean of 16.3."]}, "run_times": {"this_property": ["r²SCAN single point with band energies, 5 runs (11 atoms, 240 k-points): from 13 s (bands at 124 k-points) to 27 s (bands at 320 k-points) on 16 vCPUs (AMD EPYC), summing to 1.9 min.", "BoltzTraP2, band interpolation and Boltzmann transport, 3 runs (11 atoms, 6 bands): from 9 s (318 irreducible k-points) to 13 s (844 irreducible k-points) on 4 vCPUs (AMD EPYC), summing to 33 s.", "Together these used 32 vCPU-minutes."]}}